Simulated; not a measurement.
{"formula": "Ag2HfAs2O6", "space_group": "C2/m", "property": "elastic stiffness", "method": {"name": "r²SCAN, from the stresses under strains of about 1% with the atoms relaxed, at 0 K", "program": "dft", "known_error": "In our tests of r²SCAN on semiconductors and insulators without moments, the bulk modulus was typically 6% from the measured one (167 crystals), and the shear modulus 4%, mostly too high (57)."}, "notes": ["The constants are the independent ones, in Voigt's notation, with x along a and y in the plane of a and b.", "The first three moduli are a polycrystal's, as Hill's means of Reuss's and Voigt's bounds, and they give the sound speeds and the Debye temperature. The hydrostatic bulk modulus is a single crystal's, in the limit of zero pressure. The minimum conductivity is Cahill's estimate of what vibrations alone would carry in the same solid fully disordered, at high temperature, and isn't the crystal's.", "An elastically stable crystal can still have unstable vibrations.", "The values leave out spin–orbit coupling.", "The remaining notes are on the crystal's structure and ground state.", "r²SCAN puts Cu's and Ag's filled d levels too high, so such a compound's gap is typically 0.8 to 1.5 eV too narrow, and can close."], "caution": "Some of these results are doubtful; see the notes after them.", "values": {"bulk_modulus_GPa": 50.4, "shear_modulus_GPa": 24.9, "young_modulus_GPa": 64.1, "poisson_ratio": 0.29, "elastically_stable": true, "elastic_constants_GPa": {"C11": 54.3, "C12": 33.3, "C13": 14.8, "C22": 154, "C23": 64.1, "C33": 154, "C44": 35.6, "C55": 13.1, "C66": 21.9, "C15": 6.4, "C25": 7.1, "C35": 25.1, "C46": 6.7}, "density_g_per_cm3": 5.72, "hydrostatic_bulk_modulus_GPa": 35.7, "bulk_modulus_bounds_GPa": [35.7, 65.2], "shear_modulus_bounds_GPa": [19.0, 30.8], "universal_anisotropy_index": 3.9, "bulk_over_shear_modulus": 2.03, "young_moduli_along_x_y_z_GPa": [44.6, 110, 87.7], "linear_compressibilities_along_x_y_z_per_TPa": [19.2, -0.21, 9.08], "longitudinal_sound_speed_km_per_s": 3.82, "transverse_sound_speed_km_per_s": 2.09, "mean_sound_speed_km_per_s": 2.33, "debye_temperature_K": 270, "minimum_lattice_thermal_conductivity_W_per_m_K": 0.68}, "structure": {"cell": {"a": 8.854, "b": 5.564, "c": 7.805, "beta": 104.88}, "sites": [["Ag", "4i", 0.145, 0, 0.4461], ["Hf", "2a", 0, 0, 0], ["As", "4i", 0.2889, 0, 0.758], ["O", "4i", 0.206, 0, 0.9308], ["O", "8j", 0.0846, 0.2543, 0.2004]], "relaxed_in": "r²SCAN", "starting_structure": "a calculated one from the Alexandria database"}, "ground_state": {"method": "r²SCAN", "program": "dft", "energy_above_hull_meV_per_atom": 84, "magnetic_order": "none"}, "notes_on_the_results": {"notes": ["The crystal is so anisotropic that its polycrystal's moduli are only a rough guide."]}, "run_times": {"this_property": ["r²SCAN relaxation in a fixed cell for the elastic constants, 9 runs (11 atoms, 108 k-points): from 10 s (3 steps) to 22 s (6 steps) on 16 vCPUs (AMD EPYC), summing to 2.3 min."]}}